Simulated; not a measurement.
{"formula": "TiNb3V8", "space_group": "P3m1", "property": "phonon-limited electrical resistivity", "method": {"name": "Harmonic phonons and their coupling to the electrons by linear response in r²SCAN, without spin–orbit coupling, and then the Boltzmann equation, whose result our own script scales to the converged plasma energy", "program": "dft", "known_error": "In our tests it gave 0.35 to 1.6 times the measured resistivities of 37 compounds, and typically 0.85 times."}, "notes": ["Nb and V are ordered here on sites with like surroundings, over which a real sample may mix them at random. The resistivity is the ordered model's. Scattering by disorder is left out, and can far outweigh the phonons', so the disordered alloy's may be many times higher.", "The mesh of phonons stands for a supercell 12 Å wide. The electrons' smearing of 0.4 eV, with which the phonons were calculated, can hide a weak charge-density wave. For the sums over the Fermi surface, the phonons and their coupling were interpolated onto a much denser mesh.", "The resistivity that is given without an axis is the inverse of the conductivity's mean over directions, the mean free path is a mean too, and the plasma energy a root mean square.", "Spin fluctuations are left out, and if they are strong here they would add to the resistivity.", "In our tests on 20 superconductors, λ in r²SCAN was typically 1.5 times the value inferred from experiment."], "caution": "Some of these results are doubtful; see the notes after them.", "values": {"resistivity_300K_microohm_cm": 120, "resistivity_by_axis_300K_microohm_cm": {"a": 110, "c": 150}, "resistivity_rise_300K_percent_per_K": 0.37, "resistivity_77K_microohm_cm": 16, "resistivity_of_8nm_wire_along_best_of_three_axes_300K_microohm_cm": 120, "current_weighted_mean_free_path_300K_nm": 1.3, "drude_lifetime_300K_fs": 6.9, "electronic_thermal_conductivity_by_wiedemann_franz_300K_W_per_m_K": 6.1, "plasma_energy_eV": 2.4, "plasma_energy_by_axis_eV": {"a": 2.5, "c": 2.3}, "root_mean_square_fermi_speed_1e6_m_per_s": 0.17, "states_of_both_spins_at_fermi_level_per_eV_per_atom": 1.19, "electron_phonon_coupling_lambda": 0.66, "transport_electron_phonon_coupling": 0.68, "phonon_energy_below_which_half_of_the_transport_coupling_lies_meV": 22, "phonon_energy_below_which_half_of_the_resistivity_at_77K_lies_meV": 18}, "structure": {"cell": {"a": 5.069, "c": 8.062}, "sites": [["Ti", "1a", 0, 0, 0], ["Nb", "1a", 0, 0, 0.374], ["Nb", "1b", "1/3", "2/3", 0.499], ["Nb", "1b", "1/3", "2/3", 0.8763], ["V", "1c", "2/3", "1/3", 0.4366], ["V", "1c", "2/3", "1/3", 0.9376], ["V", "3d", 0.4969, 0.5031, 0.1861], ["V", "3d", 0.8365, 0.1635, 0.6881]], "relaxed_in": "r²SCAN", "starting_structure": "a calculated one from the Open Quantum Materials Database"}, "ground_state": {"method": "r²SCAN", "program": "dft", "energy_above_hull_meV_per_atom": 21, "magnetic_order": "none"}, "notes_on_the_results": {"notes": ["In μΩ cm, the resistivity is 1207 times the transport coupling, λ_tr, over the square of the plasma energy in eV, times 0.94 for how fully 300 K excites the phonons, and times 0.92 for the rest: the current favours the states that scatter least, and the bands change within kT of the Fermi level. The rise with temperature and the value at 77 K are by Ziman's formula, which at 77 K lay 10 to 80% above the full Boltzmann equation in our tests.", "The mean free path is so short that a real crystal's resistivity would begin to saturate, below the value given. The wire is a square one along a, the best of three directions at right angles, whose walls scatter every electron diffusely. Wires in other directions may differ: in our two tests on cubic metals, they gave up to 7% more in NiAl, and about twice as much in ReO₃.", "The mean free path isn't scaled to the converged plasma energy, and its convergence with the mesh for the Fermi surface wasn't checked. With an eighth of the points on the mesh for the Fermi surface, the resistivity comes out within 1%, and the wire's differs by under 1%. The full mesh's density of states is within 3% of the converged one. The phonons' own mesh wasn't refined. The phonons were calculated directly at none of the wavevectors that would double the primitive cell, so an instability there could be missed."]}, "run_times": {"this_property": ["r²SCAN single point, 2 runs (12 atoms): 16 s (75 k-points) and 78 s (600 k-points) on 4 vCPUs (Intel Xeon).", "r²SCAN relaxation (12 atoms, 288 k-points, 4 steps): 21 s on 16 vCPUs (Intel Xeon).", "r²SCAN DFPT electron–phonon coupling with its ground state, Boltzmann resistivity and Eliashberg equations (12 atoms, 243 k-points, 9-point q-mesh, 4,608-point fine k- and q-mesh): 54 min on 60 vCPUs (Intel Xeon).", "Together these used 54 vCPU-hours."]}}